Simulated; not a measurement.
{"formula": "Na3Sr2NbSe6", "space_group": "C2/m", "property": "effective masses", "method": {"name": "r²SCAN+rVV10 without spin–orbit coupling or phonons, as the bare bands' conductivity masses, averaged over each edge's carriers at 300 K", "program": "The DFT code and BoltzTraP2 26.3.1", "known_error": "In our tests against HSE06 with spin–orbit coupling, r²SCAN's mean masses were 8% off for the electrons of 12 semiconductors and 13% off for the holes of nine, which were mostly too light."}, "notes": ["A carrier's mass is the harmonic mean over directions.", "The distance to the next band is the least at one k-point, among the states within 0.1 eV of the edge.", "Coordinates of k are in the reciprocal axes of the conventional cell."], "caution": "Some of these results are doubtful; see the notes after them.", "values": {"electron_mass_mₑ": 1.2, "electron_masses_by_direction_mₑ": {"along b": 1.1, "at 3° from a": 1.1, "at 3° from the normal to the ab plane": 1.3}, "electron_density_of_states_mass_mₑ": 1.8, "effective_density_of_conduction_states_at_300_K_per_cm3": 6.2e+19, "conduction_bottom_at": "zone-boundary point k = (0.5, 0.5, −0.5)", "distance_to_the_next_conduction_band_eV": 0.13, "hole_mass_mₑ": 0.92, "hole_masses_by_direction_mₑ": {"at 6° from the normal to the ab plane": 0.43, "at 6° from a": 2.0, "along b": 2.3}, "hole_density_of_states_mass_mₑ": 2.8, "effective_density_of_valence_states_at_300_K_per_cm3": 1.2e+20, "valence_top_at": "near k = (0, 0.33, 0)", "distance_to_the_next_valence_band_eV": 0.0}, "structure": {"cell": {"a": 7.306, "b": 12.657, "c": 7.174, "beta": 110.29}, "sites": [["Na", "2a", 0, 0, 0], ["Na", "4g", 0, 0.3294, 0], ["Sr", "4h", 0, 0.1667, 0.5], ["Nb", "2d", 0, 0.5, 0.5], ["Se", "4i", 0.2889, 0, 0.7281], ["Se", "8j", 0.2247, 0.3536, 0.7348]], "relaxed_in": "r²SCAN+rVV10", "starting_structure": "a calculated one from the Alexandria database"}, "ground_state": {"method": "r²SCAN+rVV10", "program": "dft", "energy_above_hull_meV_per_atom": 56, "magnetic_order": "none"}, "notes_on_the_results": {"notes": ["The valence band comes within 0.02 eV of its top at a point near k = (0.16, 0.16, −0.04) too.", "HSE06 puts a band edge in another valley, so the masses may differ from these.", "With spin–orbit coupling the valence top is at Γ, so the holes' masses may differ from these.", "The remaining notes are on the crystal's structure and ground state.", "At its size, the gap in r²SCAN+rVV10 is typically 20 to 40% too narrow, by our tests, and can be under half the real one."]}, "run_times": {"this_property": ["r²SCAN+rVV10 single point with band energies, 6 runs (12 atoms, 36 k-points): from 14 s (bands at 63 k-points) to 36 s (bands at 320 k-points) on 16 vCPUs (Intel Xeon), summing to 2.6 min.", "r²SCAN+rVV10 single point with band energies (12 atoms, 36 k-points, bands at 1 k-point): 16 s on 4 vCPUs (Intel Xeon).", "BoltzTraP2, band interpolation and Boltzmann transport (12 atoms, 6 bands, 715 irreducible k-points): 27 s on 4 vCPUs (AMD EPYC).", "Together these used 45 vCPU-minutes."]}}